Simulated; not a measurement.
{"formula": "Ra2SrSe3", "space_group": "P-3m1", "property": "point defect", "of": {"defect": "Sr on Ra's site"}, "method": {"name": "HSE06 supercell at one k-point, with the atoms held where r²SCAN+rVV10 left them after a search in PBEsol, and corrected for its size", "program": "VASP 6.6.1, with our DFT code for the band gap and the permittivities, and pydefect 0.10.1 for the correction", "known_error": "This sort of defect wasn't checked systematically, but donors' levels deeper than 0.1 eV were 0.3 eV from measured ones on average, and anion vacancies' 0.5 eV; it binds localised holes less deeply than our study in r²SCAN, by up to 2 eV in the widest gaps."}, "notes": ["Charges from +2 to −2 were calculated, in a supercell of 54 atoms whose images lie 14.0 Å apart. There, at one mean-value k-point, away from Γ, VASP relaxed 16 defect structures with PBEsol, and then, with r²SCAN+rVV10, the best at each charge that the defect held. A relaxation stops, often at its first step in the second functional, once it is predicted to gain under 4 meV more in the first or 8 meV in the second, and that gain is counted. One that runs out of steps may have up to 50 meV left. The size correction (after Kumagai and Oba) uses a static permittivity of 11.4 to 11.6 by axis.", "An electron that might trap itself beside it wasn't sought. Only the nearest neighbours are listed, so longer bonds may be left out.", "The remaining notes are on the crystal's structure and ground state.", "Nearly all the compounds of Ra from which the hull is built are copies of like elements' compounds, so a missing competing phase is likelier than usual.", "The gap in r²SCAN+rVV10 is typically 20 to 30% too narrow, by our tests.", "With spin–orbit coupling a gap in r²SCAN+rVV10 is usually too narrow, so it needn't be nearer the real one than the gap without."], "caution": "Some of these results are doubtful; see the notes after them.", "values": {"host_band_gap_eV": 2.96, "stable_charges": [0], "transition_levels": []}, "structure": {"cell": {"a": 4.67, "c": 11.512}, "sites": [["Ra", "2d", "1/3", "2/3", 0.3243], ["Sr", "1a", 0, 0, 0], ["Se", "1b", 0, 0, 0.5], ["Se", "2d", "1/3", "2/3", 0.8514]], "relaxed_in": "r²SCAN+rVV10", "starting_structure": "a guess, made by putting other elements into another crystal's structure, with its cell estimated from like compounds, by learned potentials and a fit to DFT's volumes"}, "ground_state": {"method": "r²SCAN+rVV10", "program": "our DFT code", "energy_above_hull_meV_per_atom": 22, "magnetic_order": "none"}, "notes_on_the_results": {"notes": ["VASP then ran HSE06 on three of the defect's structures and on the perfect cell, with the atoms held. Those are the states that were stable in r²SCAN or might become so, and the hybrid hasn't tested any other charge. The valence-band top is the perfect cell's highest level, moved by r²SCAN's step from its k-point to the true top, and the gap of 3.0 eV is HSE06's by our DFT code. These values leave out spin–orbit coupling, which narrows the ground state's gap by 0.14 eV.", "The defect is neutral at every Fermi level, with no level found in the gap. No positive state was found to be stable in the gap (though the crossing (+2/0) lies only 0.04 eV inside the valence band). No negative state was found to be stable in the gap.", "Counting from the valence-band top, the study from r²SCAN+rVV10's energies, in the same gap, has (+1/0) at 0.06 eV. That study's energy at a charge of +1 isn't plain r²SCAN's, whose self-interaction tends to spread a carrier. The trapped hole's energy is taken from its orbital, as calculated in the same structure without that carrier.", "At a charge of 0, it has 6 Se at 3.25 Å, where Ra had 6 Se at 3.37 Å.", "HSE06 often makes so wide a gap too narrow, by a few tenths of an eV or, in the widest, by over 2 eV, so levels may lie further from one edge or both than is given, and one just inside the true gap may be missed."]}, "run_times": {"this_property": ["Our DFT code, r²SCAN single point, 2 runs (6 atoms): 9 s (50 k-points) and 15 s (243 k-points) on 4 vCPUs (Intel Xeon).", "Our DFT code, r²SCAN single point with band energies, 3 runs (6 atoms): from 8 s (72 k-points, bands at 4 k-points) to 17 s (50 k-points, bands at 52 k-points) on 4 vCPUs (Intel Xeon), summing to 38 s.", "Our DFT code, HSE06 single point with band energies (6 atoms, 50 k-points, bands at 1 k-point): 1.7 min on 16 vCPUs (Intel Xeon).", "Our DFT code, r²SCAN DFPT Γ-point phonons, permittivity and Born charges with their ground state (6 atoms, 72 k-points, 72-point k-mesh for the field's response in a reduced basis, 400-point k-mesh for the sum of the electric susceptibility): 3.1 min on 16 vCPUs (Intel Xeon).", "pydefect, finite-size charge corrections, 17 runs: 2 to 3 s each on 4 vCPUs (AMD EPYC), summing to 48 s.", "Its runs, timed or not, include those on the perfect crystal, and the semilocal search for the defect's structures."]}}